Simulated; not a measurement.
{"material": "K₀.₅Na₀.₅NbO₃/BiScO₃ on KSbO₃(001)", "family": "junctions of perovskite oxides", "design": {"substrate": "KSbO3", "face": "001", "first": "K0.5Na0.5NbO3", "second": "BiScO3"}, "junction": "K₀.₅Na₀.₅NbO₃/BiScO₃ on KSbO₃(001)", "structure": "perovskite", "substrate": "KSbO₃", "face": "(001)", "method": {"program": "dft", "version": "0.2.0 for most permittivities and relaxations of superlattices", "settings": "PAW at 520 eV. Each layer is relaxed in r²SCAN as a strained bulk crystal. Its band edges are those of a dielectric-dependent hybrid, which is PBE0 with its share of exact exchange set once to the inverse of the layer's electronic permittivity in r²SCAN. r²SCAN adds the shifts from a finer k-mesh and from spin–orbit coupling. The potentials at the atoms of an r²SCAN superlattice line up the two layers, whose middles are held while the interfaces relax, and the barriers are the mean of its two interfaces'."}, "check_against_measurements": {"summary": "The barrier for holes was compared with five measured junctions (Schafranek et al., 2011; Treske et al., 2015; Baniecki et al., 2017; Kim et al., 2019; Hoffmann et al., 2026), which are too few for a verdict. Two of the five are photoemission values that their authors think 0.3 and 0.4 eV too small, and two more junctions were left out since laboratories disagree. Its mean error was 0.58 eV in a value, more than the measured values' mean size of 0.34 eV, and 0.43 eV in a change between two junctions, which beats predicting no change (0.73 eV) only through one of the five. Two barriers calculated as 1.1 eV were measured as 0.16 and 0.30 eV, and one calculated as −0.54 eV as 0.15 eV. HSE06, which hadn't been chosen beforehand, did better on the same five, with 0.37 eV in a value and 0.16 eV in a change. The barrier for electrons did worse than predicting no change, with a mean error of 1.2 eV on six junctions, whose values were derived from valence offsets and gaps, or from tunnelling fits that their authors call underestimates (Kim et al., 2017 and 2019; Cho et al., 2021). Alloys and the gaps are unchecked.", "properties": {"barrier for holes": {"bar": "missed, with too few cases, an error in a change of 0.43 eV, against a bar of 0.35 and 0.73 for predicting no change, and an error in a value of 0.58 eV, against a bar of 0.17", "least_change_taken_as_resolved": "0.75 eV"}}, "failed": {"barrier for electrons": "an error in a change of 0.83 eV, against a bar of 0.13 and 0.27 for predicting no change"}}, "warnings": "An alloy is one small ordered cell, the interfaces are undoped, and the atoms don't vibrate. Whether a layer could be grown, or would relax its strain, separate or take another structure, is untested. Each bulk layer keeps a centre of inversion, so a ferroelectric is calculated unpolarised. The superlattice's free planes can polarise. In five junctions with a titanate, barring their moves in the plane changed the r²SCAN line-up by up to 0.05 eV. Relaxed in the DFT code's r²SCAN, eleven alloys' lattice constants lay from 0.1% below to 0.8% above the interpolated ones, so an alloy's strains can be out by that much. Two B cations in equal amounts are in rock-salt order, whose gap may be far from a random alloy's. The layers share an AO plane at one interface and a BO₂ plane at the other, and the barriers are the mean of the two. Those planes leave no charge even where the cations' valences differ, so any electron gas is left out.", "definitions": "The barrier for electrons is the second layer's conduction edge less the first's, and that for holes is the first's valence edge less the second's. Of the four methods, the last is the result, and the only one that the check against measurements speaks of. The substrate only sets the lattice in the plane. Strain is positive under tension, against a lattice that in an alloy is interpolated linearly between calculated ones.", "barriers_from_the_first_layer_into_the_second_eV": {"r²SCAN": {"electrons": 1.777, "holes": -0.49}, "HSE06": {"electrons": 1.788, "holes": -0.737}, "dielectric-dependent hybrid": {"electrons": 1.714, "holes": -0.707}, "that hybrid with spin–orbit coupling": {"electrons": 1.232, "holes": -0.67}}, "calculated_alignment": "staggered (type II)", "layers": [{"material": "K₀.₅Na₀.₅NbO₃", "is_an_ordered_model_of_an_alloy": true, "strains_along_the_cell_vectors_in_the_plane_percent": [0.61, 0.61], "principal_strains_in_the_plane_percent": [0.61, 0.61], "strain_along_the_growth_percent": 0.88, "mean_bonds_A": {"Nb–O": 1.984}, "mean_B_O_B_angles_degrees": {"in the plane": 179.0, "across the plane": 179.8}, "electronic_permittivity_r2scan": 5.57, "share_of_exact_exchange": 0.179, "orbitals_of_the_edges_r2scan": {"valence": {"O 2p": 1.0}, "conduction": {"Nb 4d": 0.999}}, "gap_eV": {"r²SCAN": 2.02, "HSE06": 2.906, "dielectric-dependent hybrid": 3.051, "that hybrid with spin–orbit coupling": 3.006}, "structure_before_relaxing_A": {"symbols": ["O", "O", "O", "O", "O", "O", "O", "O", "O", "O", "O", "O", "Nb", "Nb", "Nb", "Nb", "K", "Na", "K", "Na"], "cell": [[5.606, 0.0, 0.0], [0.0, 5.606, 0.0], [0.0, 0.0, 7.85129]], "positions": [[1.26135, 1.54165, -0.196282], [4.06435, 1.26135, 0.196282], [1.54165, 4.34465, -0.196282], [4.34465, 4.06435, 0.196282], [0.2803, 0.0, 1.962823], [2.5227, 2.803, 1.962823], [1.26135, 1.54165, 4.121927], [4.06435, 1.26135, 3.729363], [1.54165, 4.34465, 4.121927], [4.34465, 4.06435, 3.729363], [-0.2803, 0.0, 5.888468], [3.0833, 2.803, 5.888468], [0.0, 0.0, 0.0], [2.803, 2.803, 0.0], [0.0, 0.0, 3.925645], [2.803, 2.803, 3.925645], [2.803, 0.0, 1.962823], [0.0, 2.803, 1.962823], [2.803, 0.0, 5.888468], [0.0, 2.803, 5.888468]]}, "structure_after_relaxing_A": {"symbols": ["O", "O", "O", "O", "O", "O", "O", "O", "O", "O", "O", "O", "Nb", "Nb", "Nb", "Nb", "K", "Na", "K", "Na"], "cell": [[5.606, 0.0, 0.0], [0.0, 5.606, 0.0], [0.0, 0.0, 7.949326]], "positions": [[1.388941, 1.414059, 7.946472], [4.216394, 1.413394, -3.7e-05], [1.389606, 4.192606, 7.949363], [4.217059, 4.191941, 0.002854], [0.001718, 0.002337, 1.987331], [2.800658, 2.801263, 1.987331], [1.388941, 1.414059, 3.977517], [4.216394, 1.413394, 3.9747], [1.389606, 4.192606, 3.974626], [4.217059, 4.191941, 3.971809], [5.604282, -0.002337, 5.961994], [2.805342, 2.804737, 5.961994], [-0.0, 0.0, -0.0], [2.803, 2.803, -0.0], [-0.0, 0.0, 3.974663], [2.803, 2.803, 3.974663], [2.80307, -4.1e-05, 1.987331], [0.000274, 2.802702, 1.987331], [2.80293, 4.1e-05, 5.961994], [-0.000274, 2.803298, 5.961994]]}}, {"material": "BiScO₃", "is_an_ordered_model_of_an_alloy": false, "strains_along_the_cell_vectors_in_the_plane_percent": [-1.6, -1.6], "principal_strains_in_the_plane_percent": [-1.6, -1.6], "strain_along_the_growth_percent": 1.31, "mean_bonds_A": {"Sc–O": 2.107}, "mean_B_O_B_angles_degrees": {"in the plane": 143.1, "across the plane": 144.7}, "electronic_permittivity_r2scan": 6.05, "share_of_exact_exchange": 0.165, "orbitals_of_the_edges_r2scan": {"valence": {"O 2p": 0.761, "Sc 3d": 0.027, "Bi 6s": 0.191, "Bi 6p": 0.011}, "conduction": {"O 2s": 0.131, "O 2p": 0.111, "Sc 3s": 0.006, "Sc 4s": 0.012, "Sc 3d": 0.232, "Bi 6p": 0.509}}, "gap_eV": {"r²SCAN": 3.308, "HSE06": 3.956, "dielectric-dependent hybrid": 4.057, "that hybrid with spin–orbit coupling": 3.568}, "structure_before_relaxing_A": {"symbols": ["O", "O", "O", "O", "O", "O", "O", "O", "O", "O", "O", "O", "Sc", "Sc", "Sc", "Sc", "Bi", "Bi", "Bi", "Bi"], "cell": [[5.606, 0.0, 0.0], [0.0, 5.606, 0.0], [0.0, 0.0, 8.135219]], "positions": [[1.26135, 1.54165, -0.203375], [4.06435, 1.26135, 0.203375], [1.54165, 4.34465, -0.203375], [4.34465, 4.06435, 0.203375], [0.280308, 0.0, 2.033805], [2.522692, 2.803, 2.033805], [1.26135, 1.54165, 4.270984], [4.06435, 1.26135, 3.864235], [1.54165, 4.34465, 4.270984], [4.34465, 4.06435, 3.864235], [-0.280308, 0.0, 6.101414], [3.083308, 2.803, 6.101414], [0.0, 0.0, 0.0], [2.803, 2.803, 0.0], [0.0, 0.0, 4.067609], [2.803, 2.803, 4.067609], [2.803, 0.0, 2.033805], [0.0, 2.803, 2.033805], [2.803, 0.0, 6.101414], [0.0, 2.803, 6.101414]]}, "structure_after_relaxing_A": {"symbols": ["O", "O", "O", "O", "O", "O", "O", "O", "O", "O", "O", "O", "Sc", "Sc", "Sc", "Sc", "Bi", "Bi", "Bi", "Bi"], "cell": [[5.606, 0.0, 0.0], [0.0, 5.606, 0.0], [0.0, 0.0, 8.162691]], "positions": [[1.05289, 1.730837, 7.707013], [3.85589, 1.072163, 0.455679], [1.75011, 4.533837, 7.707013], [4.55311, 3.875163, 0.455679], [0.628082, 0.161995, 2.040673], [2.174918, 2.964995, 2.040673], [1.05289, 1.730837, 4.537024], [3.85589, 1.072163, 3.625667], [1.75011, 4.533837, 4.537024], [4.55311, 3.875163, 3.625667], [4.977918, -0.161995, 6.122018], [3.431082, 2.641005, 6.122018], [0.0, -0.0, -0.0], [2.803, 2.803, -0.0], [-0.0, -0.0, 4.081346], [2.803, 2.803, 4.081346], [2.855316, -0.203576, 2.040673], [-0.052316, 2.599424, 2.040673], [2.750684, 0.203576, 6.122018], [0.052316, 3.006576, 6.122018]]}}], "superlattice": {"thicknesses_A": {"BiScO₃": 22.4, "K₀.₅Na₀.₅NbO₃": 25.8}, "atoms_held": [1, 3, 6, 8, 11, 14, 17, 20, 23, 26, 29, 31, 34, 36, 39, 42, 45, 48, 51, 53, 56, 59, 63, 66, 70, 73, 76, 79, 82, 85, 89, 92, 95, 98, 102, 105, 108, 111, 115, 118], "structure_before_relaxing_A": {"symbols": ["O", "O", "O", "O", "O", "O", "O", "O", "O", "O", "O", "O", "O", "O", "O", "O", "O", "O", "O", "O", "O", "O", "O", "O", "O", "O", "O", "O", "O", "O", "O", "O", "O", "Sc", "Sc", "Sc", "Sc", "Sc", "Sc", "Sc", "Sc", "Sc", "Sc", "Sc", "Bi", "Bi", "Bi", "Bi", "Bi", "Bi", "Bi", "Bi", "Bi", "Bi", "Bi", "O", "O", "O", "O", "O", "O", "O", "O", "O", "O", "O", "O", "O", "O", "O", "O", "O", "O", "O", "O", "O", "O", "O", "O", "O", "O", "O", "O", "O", "O", "O", "O", "O", "O", "O", "O", "O", "O", "O", "Nb", "Nb", "Nb", "Nb", "Nb", "Nb", "Nb", "Nb", "Nb", "Nb", "Nb", "Nb", "Nb", "K", "K", "K", "Na", "Na", "Na", "K", "K", "K", "K", "Na", "Na", "Na"], "cell": [[5.606, 0.0, 0.0], [0.0, 5.606, 0.0], [0.0, 0.0, 48.28271]], "positions": [[1.05289, 1.730837, 47.827032], [1.05289, 1.730837, 7.707013], [1.05289, 1.730837, 15.869704], [3.85589, 1.072163, 8.61837], [3.85589, 1.072163, 16.781061], [1.75011, 4.533837, 47.827032], [1.75011, 4.533837, 7.707013], [1.75011, 4.533837, 15.869704], [4.55311, 3.875163, 8.61837], [4.55311, 3.875163, 16.781061], [0.628082, 0.161995, 2.040673], [0.628082, 0.161995, 10.203364], [0.628082, 0.161995, 18.366055], [2.174918, 2.964995, 2.040673], [2.174918, 2.964995, 10.203364], [2.174918, 2.964995, 18.366055], [1.05289, 1.730837, 4.537024], [1.05289, 1.730837, 12.699715], [1.05289, 1.730837, 20.862406], [3.85589, 1.072163, 3.625667], [3.85589, 1.072163, 11.788358], [3.85589, 1.072163, 19.951049], [1.75011, 4.533837, 4.537024], [1.75011, 4.533837, 12.699715], [1.75011, 4.533837, 20.862406], [4.55311, 3.875163, 3.625667], [4.55311, 3.875163, 11.788358], [4.55311, 3.875163, 19.951049], [4.977918, 5.444005, 6.122018], [4.977918, 5.444005, 14.284709], [3.431082, 2.641005, 6.122018], [3.431082, 2.641005, 14.284709], [3.431082, 2.641005, 22.4474], [-0.0, -0.0, -0.0], [-0.0, -0.0, 8.162691], [-0.0, -0.0, 16.325382], [2.803, 2.803, 8.162691], [2.803, 2.803, 16.325382], [-0.0, -0.0, 4.081346], [-0.0, -0.0, 12.244037], [-0.0, -0.0, 20.406728], [2.803, 2.803, 4.081346], [2.803, 2.803, 12.244037], [2.803, 2.803, 20.406728], [2.855316, 5.402424, 2.040673], [2.855316, 5.402424, 10.203364], [2.855316, 5.402424, 18.366055], [5.553684, 2.599424, 2.040673], [5.553684, 2.599424, 10.203364], [5.553684, 2.599424, 18.366055], [2.750684, 0.203576, 6.122018], [2.750684, 0.203576, 14.284709], [0.052316, 3.006576, 6.122018], [0.052316, 3.006576, 14.284709], [0.052316, 3.006576, 22.4474], [1.388941, 1.414059, 24.431878], [1.388941, 1.414059, 32.381204], [1.388941, 1.414059, 40.33053], [4.216394, 1.413394, 24.434695], [4.216394, 1.413394, 32.384021], [4.216394, 1.413394, 40.333347], [4.216394, 1.413394, 48.282673], [1.389606, 4.192606, 24.434769], [1.389606, 4.192606, 32.384095], [1.389606, 4.192606, 40.333421], [4.217059, 4.191941, 24.437586], [4.217059, 4.191941, 32.386912], [4.217059, 4.191941, 40.336238], [4.217059, 4.191941, 0.002854], [0.001718, 0.002337, 26.422063], [0.001718, 0.002337, 34.371389], [0.001718, 0.002337, 42.320715], [2.800658, 2.801263, 26.422063], [2.800658, 2.801263, 34.371389], [2.800658, 2.801263, 42.320715], [1.388941, 1.414059, 28.412249], [1.388941, 1.414059, 36.361575], [1.388941, 1.414059, 44.310901], [4.216394, 1.413394, 28.409432], [4.216394, 1.413394, 36.358758], [4.216394, 1.413394, 44.308084], [1.389606, 4.192606, 28.409358], [1.389606, 4.192606, 36.358684], [1.389606, 4.192606, 44.30801], [4.217059, 4.191941, 28.406541], [4.217059, 4.191941, 36.355867], [4.217059, 4.191941, 44.305193], [5.604282, 5.603663, 22.4474], [5.604282, 5.603663, 30.396726], [5.604282, 5.603663, 38.346052], [5.604282, 5.603663, 46.295378], [2.805342, 2.804737, 30.396726], [2.805342, 2.804737, 38.346052], [2.805342, 2.804737, 46.295378], [-0.0, -0.0, 24.434732], [-0.0, -0.0, 32.384058], [-0.0, -0.0, 40.333384], [2.803, 2.803, 24.434732], [2.803, 2.803, 32.384058], [2.803, 2.803, 40.333384], [2.803, 2.803, 0.0], [-0.0, -0.0, 28.409395], [-0.0, -0.0, 36.358721], [-0.0, -0.0, 44.308047], [2.803, 2.803, 28.409395], [2.803, 2.803, 36.358721], [2.803, 2.803, 44.308047], [2.80307, 5.605959, 26.422063], [2.80307, 5.605959, 34.371389], [2.80307, 5.605959, 42.320715], [0.000274, 2.802702, 26.422063], [0.000274, 2.802702, 34.371389], [0.000274, 2.802702, 42.320715], [2.80293, 4.1e-05, 22.4474], [2.80293, 4.1e-05, 30.396726], [2.80293, 4.1e-05, 38.346052], [2.80293, 4.1e-05, 46.295378], [5.605726, 2.803298, 30.396726], [5.605726, 2.803298, 38.346052], [5.605726, 2.803298, 46.295378]]}, "structure_after_relaxing_A": {"symbols": ["O", "O", "O", "O", "O", "O", "O", "O", "O", "O", "O", "O", "O", "O", "O", "O", "O", "O", "O", "O", "O", "O", "O", "O", "O", "O", "O", "O", "O", "O", "O", "O", "O", "Sc", "Sc", "Sc", "Sc", "Sc", "Sc", "Sc", "Sc", "Sc", "Sc", "Sc", "Bi", "Bi", "Bi", "Bi", "Bi", "Bi", "Bi", "Bi", "Bi", "Bi", "Bi", "O", "O", "O", "O", "O", "O", "O", "O", "O", "O", "O", "O", "O", "O", "O", "O", "O", "O", "O", "O", "O", "O", "O", "O", "O", "O", "O", "O", "O", "O", "O", "O", "O", "O", "O", "O", "O", "O", "O", "Nb", "Nb", "Nb", "Nb", "Nb", "Nb", "Nb", "Nb", "Nb", "Nb", "Nb", "Nb", "Nb", "K", "K", "K", "Na", "Na", "Na", "K", "K", "K", "K", "Na", "Na", "Na"], "cell": [[5.606, 0.0, 0.0], [0.0, 5.606, 0.0], [0.0, 0.0, 48.28271]], "positions": [[1.099717, 1.786479, 48.039253], [1.05289, 1.730837, 7.707013], [1.02109, 1.752367, 15.893362], [3.85589, 1.072163, 8.61837], [3.819945, 1.052643, 16.753904], [1.753098, 4.498402, 48.253497], [1.75011, 4.533837, 7.707013], [1.738848, 4.544486, 15.879377], [4.55311, 3.875163, 8.61837], [4.51478, 3.909496, 16.801235], [0.556186, 0.19865, 2.066895], [0.628082, 0.161995, 10.203364], [0.601841, 0.235316, 18.337285], [2.226089, 2.959677, 2.063415], [2.174918, 2.964995, 10.203364], [2.21476, 2.907793, 18.339162], [1.066389, 1.732809, 4.553822], [1.05289, 1.730837, 12.699715], [0.960795, 1.761125, 20.627371], [3.924731, 1.134578, 3.607044], [3.85589, 1.072163, 11.788358], [3.848175, 1.050491, 19.884311], [1.779833, 4.563799, 4.490971], [1.75011, 4.533837, 12.699715], [1.500823, 4.328263, 20.772871], [4.555022, 3.878519, 3.660805], [4.55311, 3.875163, 11.788358], [4.523737, 3.82557, 20.264831], [4.973892, 5.449434, 6.133443], [4.977918, 5.444005, 14.284709], [3.432356, 2.641744, 6.137255], [3.431082, 2.641005, 14.284709], [3.087496, 2.737909, 22.512345], [-0.00405, -0.023115, 0.011572], [0.0, 0.0, 8.162691], [-0.022626, -0.009878, 16.3013], [2.803, 2.803, 8.162691], [2.819607, 2.818163, 16.320652], [-0.023779, 0.009332, 4.091954], [0.0, 0.0, 12.244037], [-0.008755, 0.033685, 20.402194], [2.813264, 2.790619, 4.093624], [2.803, 2.803, 12.244037], [2.764428, 2.746307, 20.412038], [2.759576, 5.328672, 2.025752], [2.855316, 5.402424, 10.203364], [2.852016, 5.427359, 18.30445], [5.481486, 2.576175, 2.055086], [5.553684, 2.599424, 10.203364], [5.648833, 2.538638, 18.432755], [2.741952, 0.201209, 6.119639], [2.750684, 0.203576, 14.284709], [0.044308, 3.00278, 6.116766], [0.052316, 3.006576, 14.284709], [0.089241, 3.198111, 22.142524], [1.412322, 1.385106, 24.372568], [1.388941, 1.414059, 32.381204], [1.442664, 1.34451, 40.297161], [4.218032, 1.380855, 24.6267], [4.216394, 1.413394, 32.384021], [4.237948, 1.41963, 40.360224], [3.876313, 1.251003, 48.729943], [1.411344, 4.16555, 24.303329], [1.389606, 4.192606, 32.384095], [1.339907, 4.112602, 40.304272], [4.251342, 4.152144, 24.622863], [4.217059, 4.191941, 32.386912], [4.181758, 4.18509, 40.374024], [4.369844, 3.965489, 0.491622], [0.123885, -0.099494, 26.448337], [0.001718, 0.002337, 34.371389], [0.079048, -0.050036, 42.306707], [2.646275, 2.794695, 26.453066], [2.800658, 2.801263, 34.371389], [2.695274, 2.758354, 42.32247], [1.45069, 1.32371, 28.477232], [1.388941, 1.414059, 36.361575], [1.369634, 1.43024, 44.440033], [4.259666, 1.426873, 28.358589], [4.216394, 1.413394, 36.358758], [4.173357, 1.332922, 44.252031], [1.321372, 4.104897, 28.505622], [1.389606, 4.192606, 36.358684], [1.463337, 4.190548, 44.373958], [4.172893, 4.203011, 28.373642], [4.217059, 4.191941, 36.355867], [4.291429, 4.091717, 44.15844], [5.382144, 5.480346, 22.525928], [5.570378, 5.569354, 30.403486], [5.604282, 5.603663, 38.346052], [5.460972, 5.432148, 46.236978], [2.852229, 2.787352, 30.411458], [2.805342, 2.804737, 38.346052], [3.090276, 2.829267, 46.338297], [0.010133, 0.148894, 24.49419], [0.0, 0.0, 32.384058], [0.010613, 0.11679, 40.361685], [2.855328, 2.921372, 24.441758], [2.803, 2.803, 32.384058], [2.793656, 2.904075, 40.295611], [2.689467, 2.790077, -0.083579], [0.008828, 0.121739, 28.432337], [0.0, 0.0, 36.358721], [0.005774, 0.10948, 44.368461], [2.783207, 2.918098, 28.407346], [2.803, 2.803, 36.358721], [2.835251, 2.904121, 44.230852], [2.811934, 5.662098, 26.461298], [2.80307, 5.605959, 34.371389], [2.812248, 5.651179, 42.308716], [0.035164, 3.026167, 26.47829], [0.000274, 2.802702, 34.371389], [0.036326, 3.023879, 42.274997], [2.79199, 0.096629, 22.469816], [2.806963, 0.023357, 30.417558], [2.80293, 4.1e-05, 38.346052], [2.804796, 0.065637, 46.253663], [5.573162, 2.927705, 30.427581], [5.605726, 2.803298, 38.346052], [5.569162, 2.939915, 46.132475]]}}, "run_times": ["r²SCAN relaxation of a strained layer in the DFT code, 4 runs (20 atoms): 37 to 76 s each on 16 vCPUs (AMD EPYC, Intel Xeon).", "r²SCAN bands and permittivity of a strained layer in the DFT code, 2 runs (20 atoms): 38 to 91 s each on 16 vCPUs (AMD EPYC, Intel Xeon).", "r²SCAN, HSE06, dielectric-dependent hybrid and spin–orbit levels of a strained layer in the DFT code, 2 runs (20 atoms): 113 to 168 s each on 16 vCPUs (Intel Xeon).", "r²SCAN relaxation of the superlattice (120 atoms): 615 s on 16 vCPUs (Intel Xeon)."]}